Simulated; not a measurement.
{"property": "capture of carriers at a defect's level", "host": "α-quartz SiO₂", "formula": "SiO2", "space_group": "P3_221", "defect": "Ag on a site of Si", "symbol": "Ag_Si", "level": "(0/-1)", "series": ["Capture at the levels of Ag_Si in α-quartz SiO₂", "Capture at the (0/-1) level of Ag_Si in α-quartz SiO₂, alone and with a neighbouring defect", "Capture at the (0/-1) level of defects on a site of Si in α-quartz SiO₂", "Capture at the (0/-1) level of Ag on a cation's site, in several hosts"], "method": "Every value is calculated by DFT, and not measured, in our plane-wave PAW DFT code. Each is under its method's name: the screened hybrid HSE06; DD-r²SCAN, which is r²SCAN with a share of 1/ε∞ = 0.417 of unscreened exact exchange; the middle-range hybrid HISS; or plain r²SCAN, whose gap is too narrow. The cell has 144 sites, on r²SCAN's lattice, with one mean-value k-point and smooth cutoffs centred on 510 eV (HSE06 and HISS) and 540 eV (DD-r²SCAN and r²SCAN). Each charge's start came from a search of many sites, shapes and spins in r²SCAN and HSE06. HSE06 relaxed those starts. To find two states that a downhill path joins, one charge's structure is then given the other charge and relaxed. Each method relaxed both states at those spins, and followed each along the line through the minima, with closed shells kept unpolarised. Lower electronic states were searched for at both minima's structures, and not at the other points. The points take a looser SCF tolerance than the default, which moved a test's energy by under 0.2 meV. Where the carrier leaves its orbital on the defect, the difference of the two curves is extended as a straight line. Levels have Kumagai and Oba's correction (Phys. Rev. B 89, 195205), and count from that method's own band edges. The ions beyond the cell are added, as a second vibration that a point charge displaces, to the relaxation energies, Huang–Rhys factors, light, barriers and cross-sections. Cross-sections follow Alkauskas, Yan and Van de Walle (Phys. Rev. B 90, 075202), on each method's anharmonic curves. All take HSE06's electron–phonon coupling with the bands within 26 meV of the edge, uncorrected for the cell's charge, and a point charge's Sommerfeld factor at HSE06's harmonic mean mass. That analysis is by our own code. There is no spin–orbit coupling, dispersion term, vibrational entropy or narrowing of the gap by vibrations.", "lab_check": {"result": "This kind missed most of the marks that were set before it was compared with measurements. Only its levels passed. The figures are HSE06's, mostly for Si, Ge and GaN, and no gate oxide or silicon nitride was checked.", "levels": "Passed in HSE06 and DD-r²SCAN, and missed in the other two. 55 of 57 were found, and missed by 0.13 eV on average (10% of the gap), and by up to 0.67. DD-r²SCAN's missed by 0.13, HISS's by 0.18 and r²SCAN's by 0.28. Differences within a host missed by 0.14 eV, which is 90% of their mean size, though those over 0.2 eV had the right sign in 93% of pairs. The only three in oxides (Ga₂O₃ and ZnO) were all about 0.4 eV too shallow (34 to 71% of their depth). HSE06's gaps of GaN and AlN are 8% too narrow, and the other hybrids' 5 to 16% too wide. Oxides' gaps may be further off.", "relaxation_energies": "Missed. 20 were too large by 0.17 eV on average (53% of the measured mean), as an offset and not a factor, and the other hybrids' were larger still. In GaN about 0.07 eV of that comes from how the measured ones are defined. Changes within a host were good to 28%, and those over 0.1 eV had the right sign in 96% of pairs. Ten phonon energies were 37% too low, largely as they leave out the ions beyond the cell.", "light": "Missed. All 16 energies were too low, by 0.45 eV on average (17%; DD-r²SCAN's missed by 12% and HISS's by 11%) and by up to 1.3 in ZnO, though changes over 0.2 eV within a host all had the right sign. Ten widths in GaN were within 11% on average, but their order was unreliable.", "cross_sections": "Missed badly. 30 of 44 got a value. The 16 that release under three times their relaxation energy were off by a median factor of 10, and by up to 10⁵. The other 14 were off by a median factor of about 6,000, and by up to 10¹⁰ or more, nearly all too low, as were all 7 at attractive centres.", "barriers": "Missed. The cross-sections' own had a value for only 11, which missed by 0.02 eV on average, or as much as their size. Of the 16 classical barriers on the curves, 8 were under 0.1 eV, and the rest were 0.12 to 2.3 eV. So a high barrier or a small cross-section here doesn't show that the real capture is slow."}, "known_error": "A random sample, of 69 levels of 25 defects, was repeated in HSE06 in a cell about twice as large, at one k-point. In gaps over 2 eV the levels moved by 0.3% of the gap on average, the relaxation energies by 1.5% of their mean and the barriers by 5% of theirs. In narrower gaps those were 1.3%, 7% and 27%, the last mostly in a few cases. Cross-sections typically moved under twofold, but at worst by over 10⁵ (in Ge). By the later, fuller set of those repeats, about one in nine distances between the minima, and one in seven Huang–Rhys factors, moved by 10% or more. Searching 26 crossings in all coordinates changed their barriers by about 20% of their mean, and lowered 5 by over 0.1 eV. In a small cell, VASP's HSE06 repeated 172 sums of the two relaxation energies to 0.3% of their mean in the wider gaps, and to 0.5% in the narrower. In one more it ended in another electronic state, and was 55% higher. A barrier that rests on an extended curve is rough. Searching 47 defects again, with three times the random moves, found a state that was over 0.1 eV lower at 5 of their 154 stable charges (3%), all in oxides.", "definitions": "Q is the mass-weighted distance along the straight line from the higher charge's minimum (x = 0) to the lower's (x = 1). A charge's relaxation energy is its energy at the other's structure above its own minimum. Its phonon energy is from the cell's curvature along Q about that minimum, and its Huang–Rhys factor counts the phonons in its relaxation. A barrier on the curves is the least classical energy at which the two states meet, with the carrier at its band's edge. Tunnelling or a crossing off the line can make a real activation energy far lower, and a repulsive centre's field adds to it. Marcus's is (released − λ)²/4λ, for the mean relaxation energy λ, where the two are within twofold. A capture is inverted if it releases more than the final charge's relaxation energy. Light's energies are vertical ones, between the level and that band's edge. They're given where they lie in the gap and both charges keep the carrier on the defect, and don't show that it glows. A width is at half height, for a Gaussian. It takes one vibration along the line for all those in the cell, and so is narrower than they would give wherever soft and stiff ones both take part. A cross-section is for direct capture by many phonons alone, into one final structure, and is the coefficient over √(3kT/m), with the density-of-states mass. It leaves out capture through excited or hydrogen-like states, other vibrations, Auger capture and light, so a real one can be far larger. The carrier is taken to be in its band, though many oxides trap holes by themselves. A host's atom between the sites, with an empty site beside it, has sometimes just swung aside by about 1 Å, with its bonds whole. A small v is a vacancy.", "notes_with_values_in_HSE06_unless_they_name_another_method": ["Some of these results are doubtful; see the notes after them."], "band_gap_eV": {"HSE06": 7.82, "DD-r²SCAN": 10.58, "HISS": 8.97, "r²SCAN": 6.61}, "level_above_valence_band_eV": {"HSE06": 2.24, "DD-r²SCAN": 4.01, "HISS": 2.79, "r²SCAN": 1.72}, "distance_between_the_minima_u½Å": {"HSE06": 8.06, "DD-r²SCAN": 12.17, "HISS": 11.97, "r²SCAN": 6.83}, "longest_move_of_an_atom_Å": {"HSE06": 0.57, "DD-r²SCAN": 0.86, "HISS": 0.82, "r²SCAN": 0.5}, "part_of_each_relaxation_energy_from_ions_beyond_the_cell_eV": 0.33, "states": [{"charge": 0, "net_spin_μB": 1, "structure_in_HSE06": "One Ag lies 0.50 Å from a 4-fold site of Si, with 4 O at 1.89 to 2.05 Å.", "relaxation_energy_eV": {"HSE06": 1.1, "DD-r²SCAN": 1.66, "HISS": 1.4, "r²SCAN": 0.93}, "phonon_energy_meV": {"HSE06": 15, "DD-r²SCAN": 15, "HISS": 17, "r²SCAN": 14}, "Huang_Rhys_factor": {"HSE06": 54.0, "DD-r²SCAN": 91.0, "HISS": 65.0, "r²SCAN": 45.0}}, {"charge": -1, "net_spin_μB": 0, "structure_in_HSE06": "One Ag lies on a 4-fold site of Si, with 4 O at 1.93 to 1.95 Å.", "relaxation_energy_eV": {"HSE06": 1.06, "DD-r²SCAN": 2.31, "HISS": 2.06, "r²SCAN": 0.86}, "phonon_energy_meV": {"HSE06": 19, "DD-r²SCAN": 19, "HISS": 21, "r²SCAN": 18}, "Huang_Rhys_factor": {"HSE06": 41.0, "DD-r²SCAN": 110.0, "HISS": 85.0, "r²SCAN": 32.0}}], "electron_capture": {"reaction": "Ag_Si(0) + e⁻ → Ag_Si(-1)", "centre": "neutral", "energy_released_eV": {"HSE06": 5.58, "DD-r²SCAN": 6.57, "HISS": 6.18, "r²SCAN": 4.89}, "barrier_rests_on_an_extended_curve_in": "HSE06, DD-r²SCAN, HISS and r²SCAN", "barrier_on_the_curves_eV": {"HSE06": "over 2.5", "DD-r²SCAN": "over 2.5", "HISS": "over 2.5", "r²SCAN": "over 2.5"}, "Marcus's_barrier_eV": {"HSE06": "over 2.5", "DD-r²SCAN": "over 2.5", "HISS": "over 2.5", "r²SCAN": "over 2.5"}, "emitted_light_eV": {"HSE06": 4.52, "DD-r²SCAN": 4.26, "HISS": 4.12, "r²SCAN": 4.03}, "its_width_at_0_K_eV": {"HSE06": 0.49, "DD-r²SCAN": 0.58, "HISS": 0.51, "r²SCAN": 0.49}, "absorbed_light_that_frees_the_carrier_eV": {"HSE06": 6.68, "DD-r²SCAN": 8.23, "HISS": 7.58, "r²SCAN": 5.82}, "doubts_on_the_cross_section": "In HSE06 the capture releases over three times its relaxation energy, where one vibration gives far too little, and other routes usually take over. The coupling along the line is very weak, as it is where symmetry forbids it, so other vibrations, or a band just past the edge, may carry the capture.", "direct_multiphonon_cross_section_at_300_K_cm²": {"HSE06": "under 1e-24", "r²SCAN": "under 1e-24"}, "in_HSE06": {"coupling_eV_per_u½Å": 0.0001, "coupling_taken_at": "Ag_Si(-1)", "Sommerfeld_factor_at_300_K": 1.0}}, "hole_capture": {"reaction": "Ag_Si(-1) + h⁺ → Ag_Si(0)", "centre": "attractive", "energy_released_eV": {"HSE06": 2.24, "DD-r²SCAN": 4.01, "HISS": 2.79, "r²SCAN": 1.72}, "barrier_rests_on_an_extended_curve_in": "HSE06, HISS and r²SCAN", "barrier_on_the_curves_eV": {"DD-r²SCAN": "not found, as too few points count"}, "Marcus's_barrier_eV": {"HSE06": 0.31, "DD-r²SCAN": 0.51, "HISS": 0.16, "r²SCAN": 0.19}, "emitted_light_eV": {"HSE06": 1.14, "DD-r²SCAN": 2.35, "HISS": 1.39, "r²SCAN": 0.79}, "its_width_at_0_K_eV": {"HSE06": 0.51, "DD-r²SCAN": 0.5, "HISS": 0.5, "r²SCAN": 0.5}, "absorbed_light_that_frees_the_carrier_eV": {"HSE06": 3.3, "DD-r²SCAN": 6.32, "HISS": 4.85, "r²SCAN": 2.58}, "doubts_on_the_cross_section": "With the coupling at Ag_Si(-1) instead, HSE06 gives 3.4e-17 cm². A value over 1.0e-14 cm² passes what s-wave scattering allows at 300 K, so it only shows that the capture is very fast.", "direct_multiphonon_cross_section_at_300_K_cm²": {"HSE06": 2.9e-14, "r²SCAN": 6.9e-13}, "in_HSE06": {"coupling_eV_per_u½Å": 0.067, "coupling_taken_at": "Ag_Si(0)", "Sommerfeld_factor_at_300_K": 63.0, "coefficient_at_300_K_cm³_per_s": 1.6e-07, "cross_section_cm²": {"150 K": 3.7e-14, "450 K": 3.3e-14}, "its_activation_energy_near_300_K_eV": 0.0}}, "agreement_between_methods": {"the_level_lies": {"in the gap's lower half": "HSE06, DD-r²SCAN, HISS and r²SCAN"}, "the_lower_barrier_on_the_curves_is": {"the hole's": "HSE06, HISS and r²SCAN"}, "the_electron's_capture_is": {"inverted": "HSE06, DD-r²SCAN, HISS and r²SCAN"}, "the_hole's_capture_is": {"inverted": "HSE06, DD-r²SCAN, HISS and r²SCAN"}, "range_of_λ_among_the_hybrids_as_percent_of_its_mean": 57}, "atoms_in_HSE06": {"orbital_that_takes_the_carrier": "By Löwdin's projections at x = 0.4 and one k-point, which can make like atoms differ, it has 32% on O4 (mostly p), 31% on O3 (mostly p) and 25% on Ag1 (mostly d), and 0% on the half of the atoms that is furthest from the defect.", "bonds_and_near_distances_that_change_most_Å_from_0_to_-1": ["O3–O4 3.00 → 3.78", "O4–Ag1 2.052 → 1.947", "O3–Ag1 2.049 → 1.947", "Si2–O4 1.646 → 1.597", "Si1–O3 1.645 → 1.597", "O1–Ag1 1.892 → 1.930", "O2–Ag1 1.892 → 1.930"], "columns": "atom | place at x = 0, in Å from the defect's middle | move to x = 1, in Å | moments at x = 0 and 1, in μB | Bader charges likewise", "nearest_atoms": ["Ag1 | 0.00 0.00 0.00 | -0.26 0.45 0.00 | 0.11 0.00 | 1.40 1.37", "O1 | 1.73 0.65 -0.42 | -0.21 0.30 -0.15 | -0.04 0.00 | -1.28 -1.38", "O2 | -1.42 -1.17 0.42 | -0.16 0.33 0.15 | -0.04 0.00 | -1.28 -1.38", "O3 | -0.27 1.46 1.41 | 0.37 -0.26 0.35 | 0.43 0.00 | -1.10 -1.36", "O4 | -1.13 0.96 -1.42 | 0.04 -0.45 -0.34 | 0.44 0.00 | -1.10 -1.36", "Si1 | 0.75 2.67 1.85 | 0.09 -0.08 0.16 | 0.02 0.00 | 3.33 3.33", "Si2 | -2.69 0.68 -1.85 | 0.03 -0.11 -0.16 | 0.02 0.00 | 3.33 3.33"]}, "curves_in_HSE06": {"columns": "x | Q in u½Å | the cell's energy in eV above its own minimum, of Ag_Si(0) | of Ag_Si(-1). Brackets mark a point that the curve leaves out, as one charge's electrons are changing their state there or before it, and a dash one that wasn't obtained.", "points": ["-1.08 | -8.74 | 2.598 | (5.185)", "-0.80 | -6.43 | 1.396 | 3.498", "-0.53 | -4.24 | 0.603 | 2.063", "-0.33 | -2.67 | 0.230 | 1.358", "0.00 | 0.00 | 0.000 | 0.730", "0.20 | 1.61 | 0.058 | 0.567", "0.40 | 3.22 | 0.181 | 0.435", "0.60 | 4.84 | 0.322 | 0.269", "0.80 | 6.45 | 0.494 | 0.090", "1.00 | 8.06 | 0.763 | 0.000", "1.27 | 10.22 | (1.228) | 0.247", "1.41 | 11.35 | – | 0.615", "1.60 | 12.90 | – | 1.398", "1.81 | 14.56 | – | 2.581"]}, "host_crystal": {"primitive_cell_Å": ["4.9192 0.0000 0.0000", "-2.4596 4.2602 0.0000", "0.0000 0.0000 5.4160"], "supercell_matrix": [[-2, 1, 0], [-2, -3, 0], [2, 1, 2]], "nearest_image_Å": 13, "means_over_directions_in_r²SCAN": {"optical_permittivity": 2.4, "static_permittivity": 4.5, "mean_longitudinal_optical_phonon_meV": 124}, "masses_of_one_band_and_valley_in_HSE06": {"electron": {"density_of_states": 0.49, "harmonic_mean": 0.49}, "hole": {"density_of_states": 4.2, "harmonic_mean": 3.0}}}, "notes_on_the_results": {"notes_with_values_in_HSE06_unless_they_name_another_method": ["At the other charge's structure Ag_Si(-1) has a lower electronic state than the one whose values are given: by 0.09 eV in HSE06 (net spin 0 μB), 0.81 eV in DD-r²SCAN (net spin 0 μB), 0.35 eV in HISS (net spin 0 μB) and 0.05 eV in r²SCAN (net spin 0 μB).", "In DD-r²SCAN and HISS an atom ended over 0.25 Å from its start, so the values are for another structure than HSE06's.", "In DD-r²SCAN and HISS an atom moves by over 0.6 Å, so one straight vibration describes the change only roughly.", "A level that involves a strongly relaxed state can depend on the cell. "]}, "run_times": ["HSE06 relaxation and search for lower electronic states in our DFT code, 3 runs (144 atoms): 18 to 28 s each on one H100.", "HSE06 in our DFT code: both charges' relaxations, the points of both curves, and the searches for lower electronic states (144 atoms): 197 s on one H100.", "HSE06 relaxation of the perfect supercell, and band edges in the primitive cell, in our DFT code (144 atoms): 15 s on one H200.", "HSE06 electron–phonon couplings with the band edges in our DFT code (144 atoms): 119 s on one H100.", "DD-r²SCAN in our DFT code: both charges' relaxations, the points of both curves, and the searches for lower electronic states (144 atoms): 326 s on one H100.", "DD-r²SCAN relaxation of the perfect supercell, and band edges in the primitive cell, in our DFT code (144 atoms): 14 s on one H200.", "HISS in our DFT code: both charges' relaxations, the points of both curves, and the searches for lower electronic states (144 atoms): 346 s on one H100.", "HISS relaxation of the perfect supercell, and band edges in the primitive cell, in our DFT code (144 atoms): 24 s on one H200.", "r²SCAN in our DFT code: both charges' relaxations, the points of both curves, and the searches for lower electronic states (144 atoms): 779 s on 32 vCPUs (AMD EPYC 9755).", "r²SCAN relaxation of the perfect supercell, and band edges in the primitive cell, in our DFT code (144 atoms): 10 s on 32 vCPUs (AMD EPYC)."]}